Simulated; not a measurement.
{"formula": "CaSiO3", "space_group": "P2_1/c", "property": "point defect", "of": {"defect": "N on O's site", "site": ["O", "4e", 0.2725, 0.1242, 0.39]}, "method": {"name": "HSE06 supercell at one k-point, with the atoms held where r²SCAN left them after a search in PBEsol, and corrected for its size", "program": "VASP 6.6.1, with our DFT code for the band gap and the permittivities, and pydefect 0.10.1 for the correction", "known_error": "Only two deep acceptors' levels were checked, which were 0.06 and 0.13 eV deeper than measured."}, "notes": ["Each charge's spin was chosen at a k-point that splits degenerate levels, and in PBEsol unless another came close there, so a higher one may be the true one. Only the nearest neighbours are listed, so longer bonds may be left out.", "The remaining notes are on the crystal's structure and ground state.", "The gap in r²SCAN is typically 20 to 30% too narrow, by our tests."], "caution": "Some of these results are doubtful; see the notes after them.", "values": {"host_band_gap_eV": 6.71, "stable_charges": [1, 0, -1], "transition_levels": [{"charges": "+1/0", "above_valence_band_eV": 1.1, "below_conduction_band_eV": 5.61}, {"charges": "0/-1", "above_valence_band_eV": 2.8, "below_conduction_band_eV": 3.9}]}, "structure": {"cell": {"a": 7.075, "b": 7.32, "c": 15.417, "beta": 95.51}, "sites": [["Ca", "4e", 0.0289, 0.1246, 0.2527], ["Ca", "4e", 0.2601, 0.6266, 0.5998], ["Ca", "4e", 0.2632, 0.1218, 0.602], ["Si", "4e", 0.2306, 0.1584, 0.9075], ["Si", "4e", 0.2306, 0.5924, 0.9076], ["Si", "4e", 0.4434, 0.6238, 0.3015], ["O", "4e", 0.0346, 0.6392, 0.8494], ["O", "4e", 0.0358, 0.1124, 0.8479], ["O", "4e", 0.2337, 0.1223, 0.0092], ["O", "4e", 0.2369, 0.6278, 0.0099], ["O", "4e", 0.2725, 0.1242, 0.39], ["O", "4e", 0.2997, 0.6238, 0.2144], ["O", "4e", 0.3299, 0.1253, 0.201], ["O", "4e", 0.4063, 0.6967, 0.8644], ["O", "4e", 0.4076, 0.0556, 0.8642]], "relaxed_in": "r²SCAN", "starting_structure": "a measured one from the Crystallography Open Database"}, "ground_state": {"method": "r²SCAN", "program": "our DFT code", "energy_above_hull_meV_per_atom": 0, "magnetic_order": "none"}, "notes_on_the_results": {"notes": ["Charges from +1 to −1 were calculated, in a supercell of 120 atoms whose images lie 10.2 Å apart. There, at one mean-value k-point, away from Γ, VASP relaxed twelve defect structures with PBEsol, and then, with r²SCAN, the best at each charge that the defect held. A relaxation stops, often at its first step in the second functional, once it is predicted to gain under 4 meV more in the first or 8 meV in the second, and that gain is counted. One that runs out of steps may have up to 50 meV left. The size correction (after Kumagai and Oba) uses a static permittivity of 6.8 to 7.3 by axis. Of three sites it is on the one that is lowest at a charge of −1, by 0.79 and 0.90 eV in PBEsol. Its other charges were started only there, and on another site its levels may differ. Of the nine sites that O has, only three were calculated.", "VASP then ran HSE06 on three of the defect's structures and on the perfect cell, with the atoms held. Those are the states that were stable in r²SCAN or might become so, and the hybrid hasn't tested any other charge. The valence-band top is the perfect cell's highest level, moved by r²SCAN's step from its k-point to the true top, and the gap of 6.7 eV is HSE06's by our DFT code.", "As the Fermi level rises through the gap, the defect's charge goes from +1 to 0, then −1. (+1/0) lies 1.10 eV above the valence-band top and 5.61 eV below the conduction-band bottom. (0/−1) lies 2.80 eV above the valence-band top and 3.90 eV below the conduction-band bottom.", "Counting from the valence-band top, the study from r²SCAN's energies, in the same gap, has (+1/0) at 1.23 eV; (0/−1) at 2.88 eV.", "At a charge of −1, it has 2 Si at 1.64 Å, where O had 2 Si at 1.64 Å, and lies 0.3 Å off the site. At a charge of 0, with one unpaired electron and 73% of the atoms' spin on one N, it has 2 Si at 1.71 Å, where O had 2 Si at 1.64 Å, and lies 0.3 Å off the site. At a charge of +1, with two unpaired electrons and 68% of the atoms' spin on one N, it has 2 Si at 1.76 Å, where O had 2 Si at 1.64 Å.", "In the study in r²SCAN, the last hole at a charge of +1 is bound hardly more deeply, if at all, than one that traps itself in the perfect crystal, which gains 1.19 eV with its self-interaction avoided. So it may belong or pass to the host, and that charge may not be stable. HSE06 often makes so wide a gap too narrow, by a few tenths of an eV or, in the widest, by over 2 eV, so levels may lie further from one edge or both than is given, and one just inside the true gap may be missed."]}, "run_times": {"this_property": ["Our DFT code, r²SCAN single point (60 atoms, 18 k-points): 12 s on 16 vCPUs (AMD EPYC).", "Our DFT code, HSE06 single point with band energies (60 atoms, 8 k-points, bands at 1 k-point): 2.9 min on 32 vCPUs (AMD EPYC).", "Our DFT code, r²SCAN single point with band energies (60 atoms, 24 k-points, bands at 4 k-points): 21 s on 16 vCPUs (AMD EPYC).", "Our DFT code, r²SCAN DFPT Γ-point phonons, permittivity and Born charges with their ground state (60 atoms, 18 k-points, further k-points of its own for the field's response): 5.3 min on 16 vCPUs (AMD EPYC).", "pydefect, finite-size charge corrections, 13 runs: 2 to 4 s each on 4 vCPUs, summing to 36 s.", "Its runs, timed or not, include those on the perfect crystal, and the semilocal search for the defect's structures."]}}